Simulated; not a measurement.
{"formula": "C5H12F5N2P", "space_group": "Cc", "property": "electric field gradients and quadrupole couplings", "method": {"name": "r²SCAN+rVV10", "program": "dft", "known_error": "In our tests on 74 crystals, 83 quadrupole couplings of various elements lay typically 10% from the measured ones, and within 25% four times in five, though small ones can be far off."}, "notes": ["The gradients are for atoms at rest. Vzz is the tensor's principal value of largest size. A coupling is the size of eQVzz/h, for the isotope's tabulated quadrupole moment Q (Stone, IAEA, INDC(NDS)-0833, 2021). A site's number counts its element's sites in the structure's order.", "Our tests had no ²H, and no ¹⁴N in a molecule. Where water or a CH₃, NH₃ or NH₄ group turns, a measured coupling is an average, and can be far smaller.", "The remaining notes are on the crystal's structure and ground state.", "In a crystal of molecules, the gap in r²SCAN+rVV10 was typically 35 to 45% narrower than by G₀W₀ in our tests."], "caution": "Some of these results are doubtful; see the notes after them.", "values": {"sites": {"C1": {"Vzz_1e21_V_per_m2": -2.97, "asymmetry": 0.91}, "C2": {"Vzz_1e21_V_per_m2": 3.7, "asymmetry": 0.11}, "C3": {"Vzz_1e21_V_per_m2": 3.56, "asymmetry": 0.11}, "C4": {"Vzz_1e21_V_per_m2": 3.84, "asymmetry": 0.18}, "C5": {"Vzz_1e21_V_per_m2": 3.73, "asymmetry": 0.3}, "H1": {"Vzz_1e21_V_per_m2": 2.69, "asymmetry": 0.1, "isotope": "2H", "quadrupole_coupling_size_MHz": 0.186, "highest_NQR_line_MHz": 0.144}, "H2": {"Vzz_1e21_V_per_m2": 2.8, "asymmetry": 0.07, "isotope": "2H", "quadrupole_coupling_size_MHz": 0.194, "highest_NQR_line_MHz": 0.149}, "H3": {"Vzz_1e21_V_per_m2": 2.72, "asymmetry": 0.08, "isotope": "2H", "quadrupole_coupling_size_MHz": 0.188, "highest_NQR_line_MHz": 0.145}, "H4": {"Vzz_1e21_V_per_m2": 2.73, "asymmetry": 0.07, "isotope": "2H", "quadrupole_coupling_size_MHz": 0.189, "highest_NQR_line_MHz": 0.145}, "H5": {"Vzz_1e21_V_per_m2": 2.73, "asymmetry": 0.09, "isotope": "2H", "quadrupole_coupling_size_MHz": 0.189, "highest_NQR_line_MHz": 0.146}, "H6": {"Vzz_1e21_V_per_m2": 2.68, "asymmetry": 0.09, "isotope": "2H", "quadrupole_coupling_size_MHz": 0.186, "highest_NQR_line_MHz": 0.144}, "H7": {"Vzz_1e21_V_per_m2": 2.76, "asymmetry": 0.07, "isotope": "2H", "quadrupole_coupling_size_MHz": 0.191, "highest_NQR_line_MHz": 0.146}, "H8": {"Vzz_1e21_V_per_m2": 2.74, "asymmetry": 0.1, "isotope": "2H", "quadrupole_coupling_size_MHz": 0.189, "highest_NQR_line_MHz": 0.146}, "H9": {"Vzz_1e21_V_per_m2": 2.82, "asymmetry": 0.08, "isotope": "2H", "quadrupole_coupling_size_MHz": 0.195, "highest_NQR_line_MHz": 0.15}, "H10": {"Vzz_1e21_V_per_m2": 2.84, "asymmetry": 0.08, "isotope": "2H", "quadrupole_coupling_size_MHz": 0.196, "highest_NQR_line_MHz": 0.151}, "H11": {"Vzz_1e21_V_per_m2": 2.75, "asymmetry": 0.09, "isotope": "2H", "quadrupole_coupling_size_MHz": 0.19, "highest_NQR_line_MHz": 0.147}, "H12": {"Vzz_1e21_V_per_m2": 2.69, "asymmetry": 0.07, "isotope": "2H", "quadrupole_coupling_size_MHz": 0.186, "highest_NQR_line_MHz": 0.143}, "P": {"Vzz_1e21_V_per_m2": -3.67, "asymmetry": 0.21}, "N1": {"Vzz_1e21_V_per_m2": -8.11, "asymmetry": 0.13, "Vzz_axis": "at 86° to its shortest bond (to C)", "isotope": "14N", "quadrupole_coupling_size_MHz": 4.01, "highest_NQR_line_MHz": 3.13}, "N2": {"Vzz_1e21_V_per_m2": -7.71, "asymmetry": 0.14, "Vzz_axis": "at 86° to its shortest bond (to C)", "isotope": "14N", "quadrupole_coupling_size_MHz": 3.81, "highest_NQR_line_MHz": 2.99}, "F1": {"Vzz_1e21_V_per_m2": 18.0, "asymmetry": 0.07}, "F2": {"Vzz_1e21_V_per_m2": 17.9, "asymmetry": 0.05}, "F3": {"Vzz_1e21_V_per_m2": 19.2, "asymmetry": 0.01}, "F4": {"Vzz_1e21_V_per_m2": 18.4, "asymmetry": 0.03}, "F5": {"Vzz_1e21_V_per_m2": 18.3, "asymmetry": 0.01}}}, "structure": {"cell": {"a": 5.974, "b": 13.59, "c": 10.386, "beta": 98.15}, "sites": [["C", "4a", 0, 0.0371, 0], ["C", "4a", 0.0727, 0.2048, 0.9267], ["C", "4a", 0.145, 0.3852, 0.4023], ["C", "4a", 0.2167, 0.448, 0.8425], ["C", "4a", 0.2424, 0.1547, 0.1416], ["H", "4a", -0.0219, 0.4162, 0.4077], ["H", "4a", 0.0031, 0.1771, 0.8316], ["H", "4a", 0.0694, 0.419, 0.881], ["H", "4a", 0.1407, 0.3514, 0.3066], ["H", "4a", 0.1742, 0.2235, 0.174], ["H", "4a", 0.1638, 0.4749, 0.7439], ["H", "4a", 0.1854, 0.3304, 0.4781], ["H", "4a", 0.2425, 0.2328, 0.922], ["H", "4a", 0.2441, 0.1002, 0.2171], ["H", "4a", 0.3433, 0.3915, 0.8406], ["H", "4a", 0.4136, 0.1691, 0.1211], ["H", "4a", 0.4707, 0.235, 0.4562], ["P", "4a", 0.1405, 0.0801, 0.5786], ["N", "4a", 0.0971, 0.1253, 0.0228], ["N", "4a", 0.3044, 0.4674, 0.4206], ["F", "4a", 0.1194, 0.0384, 0.7233], ["F", "4a", 0.1657, 0.1241, 0.4351], ["F", "4a", 0.2584, 0.1795, 0.6433], ["F", "4a", 0.3882, 0.0302, 0.5842], ["F", "4a", 0.3951, 0.3685, 0.0744]], "relaxed_in": "r²SCAN+rVV10", "starting_structure": "a measured one from the Crystallography Open Database"}, "ground_state": {"method": "r²SCAN+rVV10", "program": "dft", "energy_above_hull_meV_per_atom": 154, "magnetic_order": "none"}, "notes_on_the_results": {"notes": ["By Löwdin's projections, N1's p orbital along the axis of Vzz holds 1.54 electrons, and the two across it 1.18 each on average; N2's p orbital along the axis of Vzz holds 1.52 electrons, and the two across it 1.18 each on average. These counts move charge from anions to cations, so they compare only between sites with like neighbours, and to about 0.03 electron. In our tests such counts followed large changes of a gradient, but not always those of about 10%.", "Where the asymmetry is near 1, Vzz's sign and axis say little.", "The remaining notes are on the crystal's structure and ground state.", "Its volume ends 8% smaller than in the measured structure from which it began. The calculation leaves out thermal and zero-point expansion."]}, "run_times": {"this_property": ["r²SCAN+rVV10 single point with electric field gradients (50 atoms, 108 k-points): 32 s on 16 vCPUs (Intel Xeon).", "r²SCAN+rVV10 single point (50 atoms, 108 k-points): 52 s on 16 vCPUs (Intel Xeon).", "Together these used 22 vCPU-minutes."]}}